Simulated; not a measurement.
{"formula": "ScIn3", "space_group": "Pm-3m", "property": "Raman spectrum", "method": {"name": "harmonic modes at Γ, from force constants by perturbation theory in r²SCAN", "program": "The DFT code, with our own scripts for the modes and their symmetries", "known_error": "In our tests on 8 metals, half of 23 measured Raman lines were met within 2.1%, but three were 13 to 15% off."}, "notes": ["The k-points can move a metal's low modes far: in our tests a denser mesh raised one by half in one metal, and made a large imaginary one real in another."], "structure": {"cell": {"a": 4.491}, "sites": [["Sc", "1a", 0, 0, 0], ["In", "3c", 0, 0.5, 0.5]], "relaxed_in": "r²SCAN", "starting_structure": "a measured one from the Crystallography Open Database"}, "values": {"lines_allowed_by_symmetry": 0, "strongest_line_cm-1": null, "strongest_line_percent_of_area": null, "strongest_line_efficiency_1e-9_per_cm_per_sr": 0, "total_efficiency_1e-9_per_cm_per_sr": 0, "lines": [], "optical_modes_by_where_symmetry_allows_them": {"infrared": "2T1u", "neither Raman nor infrared": "T2u"}}, "ground_state": {"method": "r²SCAN", "program": "dft", "energy_above_hull_meV_per_atom": 0, "magnetic_order": "none"}, "notes_on_the_results": {"notes": ["There is no first-order Raman line. Weaker scattering by pairs of phonons isn't calculated.", "A separate calculation of its harmonic spectrum, by frozen waves, found no imaginary mode at its own wavevectors."]}, "run_times": {"this_property": ["r²SCAN DFPT Γ-point phonons with their ground state (4 atoms, 2,916 k-points): 2.3 min on 16 vCPUs (AMD EPYC)."]}}